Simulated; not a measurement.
{"formula": "Na6MnS4", "space_group": "P6_3mc", "property": "infrared spectrum", "method": {"name": "r²SCAN, from the harmonic vibrations at Γ and the Born charges, with those charges from Berry phases, and with the electronic permittivity in HSE06", "program": "dft", "known_error": "In our tests of r²SCAN on 200 measured infrared and Raman lines of 41 crystals, half of the frequencies were within 1.6% and nine in ten within 7%, soft ones worst, but no intensity was compared with a measurement; none of those tests was on a magnet."}, "notes": ["By symmetry, the optical modes are 11E2, seen in Raman spectra alone; 7A1 + 10E1, seen in both Raman and infrared spectra; and 3A2 + 8B1 + 3B2, seen in neither.", "Only a few kinds of bond are examined in naming a mode's motion, so it may also stretch others.", "The magnetic order has less symmetry than the atoms, and the modes are averaged over its domains, so any splitting that it causes is left out.", "The lines are at their harmonic, transverse frequencies. Stability away from Γ wasn't calculated. Intensities are areas, averaged over directions and for a mole of the formula as it's written. A relative one has the largest as 100, and is null where symmetry forbids the line. Brackets give the direction of the field that is absorbed. Only the main shares of the kinetic energy are given.", "The remaining notes are on the crystal's structure and ground state.", "r²SCAN can choose the wrong magnetic order, or give one to a crystal that really has none."], "caution": "Some of these results are doubtful; see the notes after them.", "structure": {"cell": {"a": 8.956, "c": 6.919}, "sites": [["Na", "6c", 0.1464, 0.8536, 0], ["Na", "6c", 0.4679, 0.5321, 0.3312], ["Mn", "2b", "1/3", "2/3", 0.7137], ["S", "2b", "1/3", "2/3", 0.0617], ["S", "6c", 0.1862, 0.8138, 0.6049]], "relaxed_in": "r²SCAN", "starting_structure": "a measured one from the Crystallography Open Database"}, "values": {"infrared_active_lines": 17, "strongest_line_cm-1": 195, "its_intensity_km_per_mol": 428, "total_intensity_km_per_mol": 2349, "highest_polar_longitudinal_frequency_cm-1": 338, "lines": [{"frequency_cm-1": 78, "symmetry": "E2", "relative_intensity": null, "raman_active": true, "kinetic_energy": "Na 52%, S 47%"}, {"frequency_cm-1": 88, "symmetry": "A2", "relative_intensity": null, "raman_active": false, "kinetic_energy": "S 68%, Na 32%", "motion": "turns MnS₄ groups"}, {"frequency_cm-1": 94, "symmetry": "E2", "relative_intensity": null, "raman_active": true, "kinetic_energy": "Na 61%, S 22%, Mn 17%"}, {"frequency_cm-1": 95, "symmetry": "B1", "relative_intensity": null, "raman_active": false, "kinetic_energy": "Mn 42%, S 31%, Na 28%", "motion": "shifts MnS₄ groups"}, {"frequency_cm-1": 102, "symmetry": "E2", "relative_intensity": null, "raman_active": true, "kinetic_energy": "Na 48%, Mn 28%, S 24%"}, {"frequency_cm-1": 103, "symmetry": "E1 (⊥ c)", "relative_intensity": 6, "raman_active": true, "kinetic_energy": "Na 77%, S 22%"}, {"frequency_cm-1": 107, "symmetry": "B2", "relative_intensity": null, "raman_active": false, "kinetic_energy": "Na 80%, S 20%"}, {"frequency_cm-1": 108, "symmetry": "E1 (⊥ c)", "relative_intensity": 0, "raman_active": true, "kinetic_energy": "Na 63%, S 21%, Mn 15%"}, {"frequency_cm-1": 121, "symmetry": "E2", "relative_intensity": null, "raman_active": true, "kinetic_energy": "Na 90%"}, {"frequency_cm-1": 128, "symmetry": "A1 (∥ c)", "relative_intensity": 1, "raman_active": true, "kinetic_energy": "Na 72%, Mn 25%"}, {"frequency_cm-1": 129, "symmetry": "A2", "relative_intensity": null, "raman_active": false, "kinetic_energy": "Na 95%"}, {"frequency_cm-1": 132, "symmetry": "B1", "relative_intensity": null, "raman_active": false, "kinetic_energy": "Na 83%"}, {"frequency_cm-1": 133, "symmetry": "E2", "relative_intensity": null, "raman_active": true, "kinetic_energy": "Na 97%"}, {"frequency_cm-1": 143, "symmetry": "B2", "relative_intensity": null, "raman_active": false, "kinetic_energy": "S 57%, Na 43%", "motion": "turns MnS₄ groups"}, {"frequency_cm-1": 149, "symmetry": "A1 (∥ c)", "relative_intensity": 26, "raman_active": true, "kinetic_energy": "Na 87%"}, {"frequency_cm-1": 151, "symmetry": "E1 (⊥ c)", "relative_intensity": 15, "raman_active": true, "kinetic_energy": "Na 73%, Mn 17%"}, {"frequency_cm-1": 152, "symmetry": "B1", "relative_intensity": null, "raman_active": false, "kinetic_energy": "Na 80%"}, {"frequency_cm-1": 153, "symmetry": "E1 (⊥ c)", "relative_intensity": 77, "raman_active": true, "kinetic_energy": "Na 57%, S 42%"}, {"frequency_cm-1": 158, "symmetry": "E2", "relative_intensity": null, "raman_active": true, "kinetic_energy": "S 67%, Na 27%", "motion": "turns MnS₄ groups"}, {"frequency_cm-1": 161, "symmetry": "E1 (⊥ c)", "relative_intensity": 2, "raman_active": true, "kinetic_energy": "Na 62%, S 32%"}, {"frequency_cm-1": 165, "symmetry": "A1 (∥ c)", "relative_intensity": 0, "raman_active": true, "kinetic_energy": "Na 76%, Mn 16%"}, {"frequency_cm-1": 175, "symmetry": "A1 (∥ c)", "relative_intensity": 11, "raman_active": true, "kinetic_energy": "Na 54%, S 34%"}, {"frequency_cm-1": 178, "symmetry": "E2", "relative_intensity": null, "raman_active": true, "kinetic_energy": "Na 73%, S 27%"}, {"frequency_cm-1": 178, "symmetry": "E1 (⊥ c)", "relative_intensity": 21, "raman_active": true, "kinetic_energy": "Na 66%, S 32%"}, {"frequency_cm-1": 183, "symmetry": "E1 (⊥ c)", "relative_intensity": 4, "raman_active": true, "kinetic_energy": "S 69%, Na 26%", "motion": "bends MnS₄ groups"}, {"frequency_cm-1": 193, "symmetry": "B1", "relative_intensity": null, "raman_active": false, "kinetic_energy": "Na 59%, S 39%"}, {"frequency_cm-1": 195, "symmetry": "A1 (∥ c)", "relative_intensity": 100, "raman_active": true, "kinetic_energy": "Na 63%, S 36%"}, {"frequency_cm-1": 197, "symmetry": "E2", "relative_intensity": null, "raman_active": true, "kinetic_energy": "S 54%, Na 46%"}, {"frequency_cm-1": 199, "symmetry": "E1 (⊥ c)", "relative_intensity": 93, "raman_active": true, "kinetic_energy": "S 52%, Na 44%"}, {"frequency_cm-1": 208, "symmetry": "B1", "relative_intensity": null, "raman_active": false, "kinetic_energy": "Na 50%, S 45%"}, {"frequency_cm-1": 221, "symmetry": "E2", "relative_intensity": null, "raman_active": true, "kinetic_energy": "S 53%, Na 46%"}, {"frequency_cm-1": 222, "symmetry": "B1", "relative_intensity": null, "raman_active": false, "kinetic_energy": "Na 86%"}, {"frequency_cm-1": 234, "symmetry": "E2", "relative_intensity": null, "raman_active": true, "kinetic_energy": "Na 54%, S 30%, Mn 16%"}, {"frequency_cm-1": 239, "symmetry": "A2", "relative_intensity": null, "raman_active": false, "kinetic_energy": "Na 74%, S 26%"}, {"frequency_cm-1": 240, "symmetry": "B2", "relative_intensity": null, "raman_active": false, "kinetic_energy": "Na 77%, S 23%"}, {"frequency_cm-1": 250, "symmetry": "E1 (⊥ c)", "relative_intensity": 43, "raman_active": true, "kinetic_energy": "Na 82%, S 15%"}, {"frequency_cm-1": 292, "symmetry": "E2", "relative_intensity": null, "raman_active": true, "kinetic_energy": "S 66%, Mn 27%", "motion": "stretches Mn–S antisymmetrically"}, {"frequency_cm-1": 293, "symmetry": "A1 (∥ c)", "relative_intensity": 36, "raman_active": true, "kinetic_energy": "S 80%, Mn 17%", "motion": "stretches Mn–S"}, {"frequency_cm-1": 295, "symmetry": "B1", "relative_intensity": null, "raman_active": false, "kinetic_energy": "S 72%, Mn 26%", "motion": "stretches Mn–S antisymmetrically"}, {"frequency_cm-1": 301, "symmetry": "A1 (∥ c)", "relative_intensity": 14, "raman_active": true, "kinetic_energy": "S 91%", "motion": "stretches Mn–S"}, {"frequency_cm-1": 304, "symmetry": "E1 (⊥ c)", "relative_intensity": 96, "raman_active": true, "kinetic_energy": "S 64%, Mn 30%", "motion": "stretches Mn–S antisymmetrically"}, {"frequency_cm-1": 307, "symmetry": "B1", "relative_intensity": null, "raman_active": false, "kinetic_energy": "S 86%", "motion": "stretches Mn–S symmetrically"}]}, "ground_state": {"method": "r²SCAN", "program": "dft", "energy_above_hull_meV_per_atom": 0, "magnetic_order": "antiferromagnetic"}, "notes_on_the_results": {"notes": ["Those differ slightly, which adds to the error of any difference between the runs, and can by itself fail a check.", "The field's k-mesh was a little too coarse. So HSE06's response is corrected by half of the change that PBEsol+U shows from that mesh to a converged one, since HSE06's electronic permittivity changed by about that share in our tests. Uncorrected, the mean electronic permittivity is 3.52. In our tests HSE06's electronic permittivity was 5% below the measured one in MnO, and 7 to 25% below PBEsol+U's in four oxides.", "The second strongest line, at 304 cm⁻¹, is 96% as strong as the strongest, so a small error could make them change places.", "The Born charges, as means over directions and each element's atoms, are 1.04 for Na, 1.44 for Mn and −1.92 for S. A line's dipole needn't follow from the mean Born charges, since their principal values run from 0.76 to 1.32 for Na and from −2.50 to −1.64 for S.", "The remaining notes are on the crystal's structure and ground state.", "Learned potentials relaxed some other structures of this formula and put them higher, and DFT didn't calculate them, so one may still be lower.", "Without a U, the gap in r²SCAN of a compound with moments on an open d shell can be several times too narrow."]}, "run_times": {"this_property": ["r²SCAN finite-difference Γ-point phonons with their ground state (44 atoms, 3×3×3 k-mesh, spin-polarised): 82 min on 16 vCPUs (AMD EPYC).", "r²SCAN single point with Berry-phase polarisation, 77 runs (44 atoms, 4×4×4 k-mesh, spin-polarised): 67 s to 4.1 min each on 16 vCPUs, summing to 2.8 h.", "HSE06 single point (44 atoms, 8 k-points, spin-polarised): 2.6 min on 16 vCPUs (AMD EPYC).", "HSE06 DFPT permittivity and Born charges with their ground state (44 atoms, 8 k-points, spin-polarised): 1.9 h on 32 vCPUs (AMD EPYC).", "PBEsol+U single point, 2 runs (44 atoms, spin-polarised): 24 s (16 k-points) and 49 s (45 k-points) on 16 vCPUs (AMD EPYC).", "PBEsol+U single point with band energies, 2 runs (44 atoms, 45 k-points, spin-polarised): 72 s (bands at 11 k-points) and 2.3 min (bands at 50 k-points) on 16 vCPUs (AMD EPYC).", "PBEsol+U DFPT permittivity and Born charges with their ground state (44 atoms, 8 k-points, spin-polarised): 8.8 min on 16 vCPUs (AMD EPYC).", "PBEsol+U DFPT permittivity and Born charges with their ground state (44 atoms, 3×3×3 k-mesh, further k-points of its own for the field's response, spin-polarised): 6.1 min on 16 vCPUs (AMD EPYC).", "Together these used 133 vCPU-hours."]}}